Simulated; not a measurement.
{"formula": "CuP2", "space_group": "Pna2_1", "property": "electric field gradients and quadrupole couplings", "method": {"name": "r²SCAN", "program": "dft", "known_error": "In our tests on 74 crystals, 83 quadrupole couplings of various elements lay typically 10% from the measured ones, and within 25% four times in five, though small ones can be far off."}, "notes": ["The gradients are for atoms at rest. Vzz is the tensor's principal value of largest size. A coupling is the size of eQVzz/h, for the isotope's tabulated quadrupole moment Q (Stone, IAEA, INDC(NDS)-0833, 2021). A site's number counts its element's sites in the structure's order."], "caution": "Some of these results are doubtful; see the notes after them.", "values": {"sites": {"Cu": {"Vzz_1e21_V_per_m2": -2.57, "asymmetry": 0.89, "Vzz_axis": "towards a neighbouring P", "isotope": "63Cu", "quadrupole_coupling_size_MHz": 13.7, "highest_NQR_line_MHz": 7.69}, "P1": {"Vzz_1e21_V_per_m2": 5.97, "asymmetry": 0.59}, "P2": {"Vzz_1e21_V_per_m2": -6.38, "asymmetry": 0.89}}}, "structure": {"cell": {"a": 8.258, "b": 5.155, "c": 5.002}, "sites": [["Cu", "4a", 0.1457, 0.0791, 0], ["P", "4a", 0.0006, 0.2675, 0.3357], ["P", "4a", 0.1338, 0.395, 0.6891]], "relaxed_in": "r²SCAN", "starting_structure": "a calculated one from the Open Quantum Materials Database"}, "ground_state": {"method": "r²SCAN", "program": "dft", "energy_above_hull_meV_per_atom": 92, "magnetic_order": "none"}, "notes_on_the_results": {"notes": ["By Löwdin's projections, Cu's d orbitals hold 9.66 electrons, and dxy + dx²−y² − (dxz + dyz)/2 − dz² is +0.01, with z along the axis of Vzz. These counts move charge from anions to cations, so they compare only between sites with like neighbours, and to about 0.03 electron. A positive imbalance makes Vzz more positive, but uneven p orbitals, which aren't counted, often outweigh it.", "At P1 and P2, a coarser mesh of k-points may change the gradient by up to a quarter, or by 0.04 × 10²¹ V/m² where it is small.", "Where the asymmetry is near 1, Vzz's sign and axis say little.", "The remaining notes are on the crystal's structure and ground state.", "The crystal lies 92 meV per atom above another structure of this formula, a measured one (COD 1541349) in space group P2_1/c."]}, "run_times": {"this_property": ["r²SCAN single point with electric field gradients (12 atoms, 900 k-points): 31 s on 16 vCPUs (Intel Xeon).", "r²SCAN single point with electric field gradients (12 atoms, 392 k-points): 43 s on 4 vCPUs (Intel Xeon).", "r²SCAN single point (12 atoms, 392 k-points): 1.9 min on 4 vCPUs (Intel Xeon).", "Together these used 19 vCPU-minutes."]}}